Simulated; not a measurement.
{"formula": "Ca3PCl3", "space_group": "Pm-3m", "property": "electronic permittivity and Born charges", "method": {"name": "HSE06 perturbation theory, with the ions held, on the structure from r²SCAN+rVV10", "program": "dft", "known_error": "In our tests of HSE06 on 19 crystals without moments, the electronic permittivity was typically 2% from the measured one, and at worst 35% too low."}, "notes": ["The indices and the reflectance, at normal incidence, hold well below the gap and above the vibrations, and the polarisability is by Clausius and Mossotti's relation.", "Tensors have x along a and y in the plane of a and b, and a Born tensor is that of the atom at its site's listed position, with a row for each direction of the field.", "The structure's stability wasn't tested in HSE06.", "The remaining notes are on the crystal's structure and ground state.", "The gap in r²SCAN+rVV10 is typically 20 to 30% too narrow, by our tests."], "caution": "The crystal's structure or ground state is in some doubt; see the notes after the results.", "structure": {"cell": {"a": 5.655}, "sites": [["Ca", "3c", 0, 0.5, 0.5], ["P", "1b", 0.5, 0.5, 0.5], ["Cl", "3d", 0.5, 0, 0]], "relaxed_in": "r²SCAN+rVV10", "starting_structure": "a measured one from the Crystallography Open Database"}, "values": {"electronic_permittivity": 3.87, "refractive_index": 1.97, "principal_refractive_indices": [1.967, 1.967, 1.967], "birefringence": 0.0, "reflectance_below_the_gap": 0.106, "electronic_polarisability_Å3_per_formula_unit": 21.1, "electronic_permittivity_tensor": [[3.87, 0, 0], [0, 3.87, 0], [0, 0, 3.87]], "born_charges_e": [{"site": "Ca", "mean": 2.29, "tensor": [[2.83, 0, 0], [0, 2.03, 0], [0, 0, 2.03]]}, {"site": "P", "mean": -2.77}, {"site": "Cl", "mean": -1.37, "tensor": [[-0.53, 0, 0], [0, -1.79, 0], [0, 0, -1.79]]}]}, "ground_state": {"method": "r²SCAN+rVV10", "program": "dft", "energy_above_hull_meV_per_atom": 0, "magnetic_order": "none"}, "notes_on_the_results": {"notes": ["The remaining notes are on the crystal's structure and ground state.", "Learned potentials relaxed some other structures of this formula and put them higher, and DFT didn't calculate them, so one may still be lower."]}, "run_times": {"this_property": ["HSE06 single point (7 atoms, 32 k-points): 8 s on 16 vCPUs (AMD EPYC).", "HSE06 DFPT permittivity and Born charges with their ground state (7 atoms, 32 k-points, further k-points of its own for the field's response): 27 s on 16 vCPUs (AMD EPYC).", "Together these used 9.3 vCPU-minutes."]}}